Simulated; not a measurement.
{"formula": "Ca2NiGa", "space_group": "R3m", "property": "Bader charges", "method": {"name": "r²SCAN+rVV10, with Bader's analysis of the density", "program": "our DFT code", "known_error": "In our tests on over 100 crystals, our DFT code's and VASP's mean charges of an element differed by 0.01 e in the median, and by about 0.3 e at most, in perchlorates, where our DFT code's match a calculation with all the electrons."}, "notes": ["A Bader charge is not an oxidation state: in a salt it's usually smaller, and in an alloy it also counts how the atoms share the space.", "Our own script averages the atoms' charges, and gives any maximum of the density on a bond between two like atoms of a non-metal or metalloid to those atoms.", "Electrons between the atoms, as in an electride, count as an atom's unless the density has a maximum there."], "structure": {"cell": {"a": 4.124, "c": 21.864}, "sites": [["Ca", "3a", 0, 0, 0], ["Ca", "3a", 0, 0, 0.1738], ["Ni", "3a", 0, 0, 0.42], ["Ga", "3a", 0, 0, 0.7536]], "relaxed_in": "r²SCAN+rVV10", "starting_structure": "a calculated one from the Alexandria database"}, "values": {"mean_charges_e": {"Ca": 1.08, "Ni": -1.28, "Ga": -0.88}, "mean_basin_volumes_Å3": {"Ca": 24.5, "Ni": 29.1, "Ga": 29.4}}, "ground_state": {"method": "r²SCAN+rVV10", "program": "our DFT code", "energy_above_hull_meV_per_atom": 48, "magnetic_order": "none"}, "run_times": {"this_property": ["Our DFT code, r²SCAN+rVV10 single point with Bader charges (4 atoms, 2,048 k-points): 41 s on 4 vCPUs (AMD EPYC)."]}}